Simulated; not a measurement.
{"formula": "Y2NiPd3Ge4", "space_group": "P-4m2", "property": "Bader charges", "method": {"name": "r²SCAN, with Bader's analysis of the density", "program": "our DFT code", "known_error": "In our tests on over 100 crystals, our DFT code's and VASP's mean charges of an element differed by 0.01 e in the median, and by about 0.3 e at most, in perchlorates, where our DFT code's match a calculation with all the electrons."}, "notes": ["Sites are numbered by element in the order of the structure's list, and are given only where an element's atoms differ by 0.05 e or more.", "A Bader charge is not an oxidation state: in a salt it's usually smaller, and in an alloy it also counts how the atoms share the space.", "Our own script averages the atoms' charges, and gives any maximum of the density on a bond between two like atoms of a non-metal or metalloid to those atoms.", "Electrons between the atoms, as in an electride, count as an atom's unless the density has a maximum there."], "structure": {"cell": {"a": 4.143, "c": 10.362}, "sites": [["Y", "2g", 0, 0.5, 0.2404], ["Ni", "1a", 0, 0, 0], ["Pd", "1b", 0.5, 0.5, 0], ["Pd", "2g", 0, 0.5, 0.6387], ["Ge", "1c", 0.5, 0.5, 0.5], ["Ge", "1d", 0, 0, 0.5], ["Ge", "2g", 0, 0.5, 0.874]], "relaxed_in": "r²SCAN", "starting_structure": "a calculated one from the Alexandria database"}, "values": {"mean_charges_e": {"Y": 1.78, "Ni": -0.29, "Pd": -0.92, "Ge": -0.13}, "charges_of_unlike_sites_e": {"Pd1": -0.77, "Pd2": -1.0, "Ge1": 0.03, "Ge2": 0.03, "Ge3": -0.29}, "mean_basin_volumes_Å3": {"Y": 15.8, "Ni": 14.7, "Pd": 20.4, "Ge": 17.6}}, "ground_state": {"method": "r²SCAN", "program": "our DFT code", "energy_above_hull_meV_per_atom": 59, "magnetic_order": "none"}, "run_times": {"this_property": ["Our DFT code, r²SCAN single point with Bader charges (10 atoms, 486 k-points): 55 s on 4 vCPUs (AMD EPYC)."]}}